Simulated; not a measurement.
{"property": "capture of carriers at a defect's level", "host": "Hf₀.₅Zr₀.₅O₂ in hafnia's polar orthorhombic form, with Hf and Zr in alternate (001) planes", "formula": "HfZrO4", "space_group": "Pc", "defect": "Al on a site of Hf next to Ga on a site of Hf", "symbol": "Al_Hf–Ga_Hf", "level": "(-1/-2)", "method": "Every value is calculated by DFT, and not measured, in our plane-wave PAW DFT code. Each is under its method's name: the screened hybrid HSE06; DD-r²SCAN, which is r²SCAN with a share of 1/ε∞ = 0.205 of unscreened exact exchange; the middle-range hybrid HISS; or plain r²SCAN, whose gap is too narrow. The cell has 144 sites, on r²SCAN's lattice, with one mean-value k-point and smooth cutoffs centred on 510 eV (HSE06 and HISS) and 540 eV (DD-r²SCAN and r²SCAN). Each charge's start came from a search of many sites, shapes and spins in r²SCAN and HSE06, on an earlier build. HSE06 relaxed those starts. To find two states that a downhill path joins, one charge's structure is then given the other charge and relaxed. Each method relaxed both states at those spins, and followed each along the line through the minima, with closed shells kept unpolarised. Lower electronic states were searched for at both minima's structures, and not at the other points. The points take a looser SCF tolerance than the default, which moved a test's energy by under 0.2 meV. Where the carrier leaves its orbital on the defect, the difference of the two curves is extended as a straight line. Levels have Kumagai and Oba's correction (Phys. Rev. B 89, 195205), and count from that method's own band edges. The ions beyond the cell are added, as a second vibration that a point charge displaces, to the relaxation energies, Huang–Rhys factors, light, barriers and cross-sections. Cross-sections follow Alkauskas, Yan and Van de Walle (Phys. Rev. B 90, 075202), on each method's anharmonic curves. All take HSE06's electron–phonon coupling with the bands within 26 meV of the edge, uncorrected for the cell's charge, and a point charge's Sommerfeld factor at HSE06's harmonic mean mass. That analysis is by our own code. There is no spin–orbit coupling, dispersion term, vibrational entropy or narrowing of the gap by vibrations.", "lab_check": {"result": "This kind missed most of the marks that were set before it was compared with measurements. Only its levels passed. The figures are HSE06's, mostly for Si, Ge and GaN, and no gate oxide or silicon nitride was checked.", "levels": "Passed in HSE06 and DD-r²SCAN, and missed in the other two. 55 of 57 were found, and missed by 0.13 eV on average (10% of the gap), and by up to 0.67. DD-r²SCAN's missed by 0.13, HISS's by 0.18 and r²SCAN's by 0.28. Differences within a host missed by 0.14 eV, which is 90% of their mean size, though those over 0.2 eV had the right sign in 93% of pairs. The only three in oxides (Ga₂O₃ and ZnO) were all about 0.4 eV too shallow (34 to 71% of their depth). HSE06's gaps of GaN and AlN are 8% too narrow, and the other hybrids' 5 to 16% too wide. Oxides' gaps may be further off.", "relaxation_energies": "Missed. 20 were too large by 0.17 eV on average (53% of the measured mean), as an offset and not a factor, and the other hybrids' were larger still. In GaN about 0.07 eV of that comes from how the measured ones are defined. Changes within a host were good to 28%, and those over 0.1 eV had the right sign in 96% of pairs. Ten phonon energies were 37% too low, largely as they leave out the ions beyond the cell.", "light": "Missed. All 16 energies were too low, by 0.45 eV on average (17%; DD-r²SCAN's missed by 12% and HISS's by 11%) and by up to 1.3 in ZnO, though changes over 0.2 eV within a host all had the right sign. Ten widths in GaN were within 11% on average, but their order was unreliable.", "cross_sections": "Missed badly. 30 of 44 got a value. The 16 that release under three times their relaxation energy were off by a median factor of 10, and by up to 10⁵. The other 14 were off by a median factor of about 6,000, and by up to 10¹⁰ or more, nearly all too low, as were all 7 at attractive centres.", "barriers": "Missed. The cross-sections' own had a value for only 11, which missed by 0.02 eV on average, or as much as their size. Of the 16 classical barriers on the curves, 8 were under 0.1 eV, and the rest were 0.12 to 2.3 eV. So a high barrier or a small cross-section here doesn't show that the real capture is slow."}, "known_error": "A random sample, of 69 levels of 25 defects, was repeated in HSE06 in a cell about twice as large, at one k-point. In gaps over 2 eV the levels moved by 0.3% of the gap on average, the relaxation energies by 1.5% of their mean and the barriers by 5% of theirs. In narrower gaps those were 1.3%, 7% and 27%, the last mostly in a few cases. Cross-sections typically moved under twofold, but at worst by over 10⁵ (in Ge). By the later, fuller set of those repeats, about one in nine distances between the minima, and one in seven Huang–Rhys factors, moved by 10% or more. Searching 26 crossings in all coordinates changed their barriers by about 20% of their mean, and lowered 5 by over 0.1 eV. In a small cell, VASP's HSE06 repeated 172 sums of the two relaxation energies to 0.3% of their mean in the wider gaps, and to 0.5% in the narrower. In one more it ended in another electronic state, and was 55% higher. A barrier that rests on an extended curve is rough. Searching 61 defects again, with three times the random moves, found a lower state at 7 of their 183 stable charges (4%).", "definitions": "Q is the mass-weighted distance along the straight line from the higher charge's minimum (x = 0) to the lower's (x = 1). A charge's relaxation energy is its energy at the other's structure above its own minimum. Its phonon energy is from the cell's curvature along Q about that minimum, and its Huang–Rhys factor counts the phonons in its relaxation. A barrier on the curves is the least classical energy at which the two states meet, with the carrier at its band's edge. Tunnelling or a crossing off the line can make a real activation energy far lower, and a repulsive centre's field adds to it. Marcus's is (released − λ)²/4λ, for the mean relaxation energy λ, where the two are within twofold. A capture is inverted if it releases more than the final charge's relaxation energy. Light's energies are vertical ones, between the level and that band's edge. They're given where they lie in the gap and both charges keep the carrier on the defect, and don't show that it glows. A width is at half height, for a Gaussian. It takes one vibration along the line for all those in the cell, and so is narrower than they would give wherever soft and stiff ones both take part. A cross-section is for direct capture by many phonons alone, into one final structure, and is the coefficient over √(3kT/m), with the density-of-states mass. It leaves out capture through excited or hydrogen-like states, other vibrations, Auger capture and light, so a real one can be far larger. The carrier is taken to be in its band, though many oxides trap holes by themselves. A host's atom between the sites, with an empty site beside it, has sometimes just swung aside by about 1 Å, with its bonds whole. A small v is a vacancy.", "notes_with_values_in_HSE06_unless_they_name_another_method": ["In this host HSE06 traps a hole with no defect, about 0.35 eV from its band's edge. So a defect binds one only by as much as its level is deeper than that.", "Some of these results are doubtful; see the notes after them."], "band_gap_eV": {"HSE06": 5.62, "DD-r²SCAN": 6.33, "HISS": 6.49, "r²SCAN": 4.47}, "level_above_valence_band_eV": {"HSE06": 1.51, "DD-r²SCAN": 1.94, "HISS": 2.11, "r²SCAN": 0.81}, "distance_between_the_minima_u½Å": {"HSE06": 3.84, "DD-r²SCAN": 3.87, "HISS": 3.83, "r²SCAN": 3.64}, "longest_move_of_an_atom_Å": {"HSE06": 0.37, "DD-r²SCAN": 0.35, "HISS": 0.34, "r²SCAN": 0.35}, "part_of_each_relaxation_energy_from_ions_beyond_the_cell_eV": 0.29, "states": [{"charge": -1, "net_spin_μB": 1, "structure_in_HSE06": "One Al lies 0.36 Å from a 7-fold site of Hf, with 6 O at 1.86 to 2.03 Å. One Ga lies on a 7-fold site of Hf, with 5 O at 1.89 to 2.35 Å. Those two atoms are 4.03 Å apart.", "relaxation_is_a_rough_one_from_an_extended_curve_in": "r²SCAN", "relaxation_energy_eV": {"HSE06": 1.47, "DD-r²SCAN": 1.59, "HISS": 1.79, "r²SCAN": 1.31}, "phonon_energy_meV": {"HSE06": 30, "DD-r²SCAN": 30, "HISS": 32, "r²SCAN": 28}, "Huang_Rhys_factor": {"HSE06": 43.0, "DD-r²SCAN": 47.0, "HISS": 51.0, "r²SCAN": 40.0}}, {"charge": -2, "net_spin_μB": 0, "structure_in_HSE06": "One Al lies on a 7-fold site of Hf, with 6 O at 1.88 to 2.10 Å. One Ga lies on a 7-fold site of Hf, with 6 O at 1.91 to 2.34 Å. Those two atoms are 3.59 Å apart.", "relaxation_energy_eV": {"HSE06": 1.8, "DD-r²SCAN": 1.82, "HISS": 1.88, "r²SCAN": 1.6}, "phonon_energy_meV": {"HSE06": 33, "DD-r²SCAN": 32, "HISS": 32, "r²SCAN": 33}, "Huang_Rhys_factor": {"HSE06": 50.0, "DD-r²SCAN": 51.0, "HISS": 53.0, "r²SCAN": 43.0}}], "electron_capture": {"reaction": "Al_Hf–Ga_Hf(-1) + e⁻ → Al_Hf–Ga_Hf(-2)", "centre": "repulsive", "energy_released_eV": {"HSE06": 4.1, "DD-r²SCAN": 4.39, "HISS": 4.39, "r²SCAN": 3.66}, "Marcus's_barrier_eV": {"HSE06": 0.93, "DD-r²SCAN": 1.06, "HISS": 0.89, "r²SCAN": 0.84}, "emitted_light_eV": {"HSE06": 2.31, "DD-r²SCAN": 2.58, "HISS": 2.51, "r²SCAN": 2.06}, "its_width_at_0_K_eV": {"HSE06": 0.6, "DD-r²SCAN": 0.6, "HISS": 0.62, "r²SCAN": 0.58}, "absorbed_light_that_frees_the_carrier_eV": {"HSE06": 5.57, "DD-r²SCAN": 5.98, "HISS": 6.18}, "direct_multiphonon_cross_section_at_300_K_cm²": {"HSE06": "under 1e-24", "DD-r²SCAN": "under 1e-24", "HISS": "under 1e-24", "r²SCAN": "under 1e-24"}, "in_HSE06": {"coupling_eV_per_u½Å": 0.0084, "coupling_taken_at": "Al_Hf–Ga_Hf(-2)", "Sommerfeld_factor_at_300_K": 0.015}}, "hole_capture": {"reaction": "Al_Hf–Ga_Hf(-2) + h⁺ → Al_Hf–Ga_Hf(-1)", "centre": "attractive", "energy_released_eV": {"HSE06": 1.51, "DD-r²SCAN": 1.94, "HISS": 2.11, "r²SCAN": 0.81}, "barrier_rests_on_an_extended_curve_in": "DD-r²SCAN, HISS and r²SCAN", "barrier_on_the_curves_eV": {"HSE06": 0.0, "DD-r²SCAN": 0.04, "HISS": 0.02, "r²SCAN": 0.06}, "Marcus's_barrier_eV": {"HSE06": 0.0, "DD-r²SCAN": 0.01, "HISS": 0.01, "r²SCAN": 0.07}, "emitted_light_eV": {"DD-r²SCAN": 0.35, "HISS": 0.31}, "absorbed_light_that_frees_the_carrier_eV": {"HSE06": 3.31, "DD-r²SCAN": 3.75, "HISS": 3.99, "r²SCAN": 2.41}, "doubts_on_the_cross_section": "A value over 1.7e-14 cm² passes what s-wave scattering allows at 300 K, so it only shows that the capture is very fast.", "direct_multiphonon_cross_section_at_300_K_cm²": {"HSE06": 1.1e-12, "DD-r²SCAN": 4.2e-13, "HISS": 5.4e-13, "r²SCAN": 1.1e-13}, "its_range_among_the_hybrids_in_decades": 0.4, "in_HSE06": {"coupling_eV_per_u½Å": 0.034, "coupling_taken_at": "Al_Hf–Ga_Hf(-1)", "Sommerfeld_factor_at_300_K": 18.0, "coefficient_at_300_K_cm³_per_s": 8.2e-06, "cross_section_cm²": {"150 K": 2.4e-12, "450 K": 6.6e-13}, "its_activation_energy_near_300_K_eV": -0.03}}, "agreement_between_methods": {"the_level_lies": {"in the gap's lower half": "HSE06, DD-r²SCAN, HISS and r²SCAN"}, "the_lower_barrier_on_the_curves_is": {"the hole's": "HSE06, DD-r²SCAN, HISS and r²SCAN"}, "the_electron's_capture_is": {"inverted": "HSE06, DD-r²SCAN, HISS and r²SCAN"}, "the_hole's_capture_is": {"inverted": "HSE06, DD-r²SCAN and HISS", "not inverted": "r²SCAN"}, "range_of_λ_among_the_hybrids_as_percent_of_its_mean": 12}, "atoms_in_HSE06": {"orbital_that_takes_the_carrier": "By Löwdin's projections at x = 0.5 and one k-point, which can make like atoms differ, it has 60% on O1 (mostly p) and 20% on O10 (mostly p), and 2% on the half of the atoms that is furthest from the defect.", "bonds_and_near_distances_that_change_most_Å_from_-1_to_-2": ["O1–Ga1 2.761 → 2.130", "O1–O10 2.23 → 2.61", "O14–Zr1 2.308 → 2.527", "O4–Ga1 1.920 → 2.113", "O5–Al1 1.930 → 2.100", "Zr1–O1 2.221 → 2.074", "Zr1–O13 2.128 → 2.208"], "columns": "atom | place at x = 0, in Å from the defect's middle | move to x = 1, in Å | moments at x = 0 and 1, in μB | Bader charges likewise", "nearest_atoms": ["Al1 | 1.49 -1.36 0.05 | -0.07 0.17 -0.09 | 0.01 0.00 | 2.59 2.58", "Ga1 | -1.49 1.36 -0.05 | 0.22 -0.16 -0.04 | 0.01 0.00 | 2.02 2.02", "O1 | 0.70 -0.04 -0.99 | -0.32 0.17 0.09 | 0.69 0.00 | -1.01 -1.47", "O2 | -2.21 -0.17 -0.91 | -0.10 -0.01 0.00 | 0.02 0.00 | -1.36 -1.36", "O3 | 1.79 -0.30 1.61 | 0.00 0.03 -0.04 | 0.00 0.00 | -1.45 -1.46", "O4 | -2.74 2.38 0.98 | 0.04 -0.03 -0.03 | 0.00 0.00 | -1.37 -1.37", "O5 | 2.56 -2.60 1.07 | -0.02 0.01 -0.02 | 0.00 0.00 | -1.46 -1.43", "O6 | 0.01 -2.27 0.91 | -0.04 0.04 -0.01 | 0.00 0.00 | -1.47 -1.46", "O7 | -0.84 0.43 1.54 | -0.01 -0.01 0.10 | 0.00 0.00 | -1.34 -1.34", "O8 | -0.48 2.44 -1.34 | -0.01 0.11 0.00 | 0.00 0.00 | -1.38 -1.38", "O9 | 2.20 -2.58 -1.39 | -0.06 0.07 -0.02 | 0.00 0.00 | -1.46 -1.46", "O10 | 2.91 -0.25 -0.88 | 0.05 0.00 -0.01 | 0.23 0.00 | -1.31 -1.45", "O11 | -0.09 2.82 1.16 | 0.03 -0.04 -0.01 | 0.00 0.00 | -1.36 -1.36", "O12 | -3.15 2.55 -1.57 | -0.03 0.03 -0.05 | 0.00 0.00 | -1.34 -1.33", "Zr1 | 0.92 1.35 -2.71 | -0.07 -0.08 0.13 | 0.00 0.00 | 2.75 2.73", "O13 | -0.10 2.77 -3.93 | 0.00 -0.03 0.01 | 0.00 0.00 | -1.39 -1.40", "O14 | 2.51 2.42 -4.00 | 0.04 0.04 -0.02 | 0.00 0.00 | -1.39 -1.38"]}, "curves_in_HSE06": {"columns": "x | Q in u½Å | the cell's energy in eV above its own minimum, of Al_Hf–Ga_Hf(-1) | of Al_Hf–Ga_Hf(-2). Brackets mark a point that the curve leaves out, as one charge's electrons are changing their state there or before it, and a dash one that wasn't obtained.", "points": ["-1.15 | -4.42 | 2.623 | 7.235", "-0.87 | -3.34 | 1.421 | 5.411", "-0.59 | -2.27 | 0.620 | 3.856", "-0.31 | -1.19 | 0.163 | 2.592", "0.00 | 0.00 | 0.000 | 1.511", "0.25 | 0.96 | 0.093 | 0.865", "0.50 | 1.92 | 0.350 | 0.398", "0.75 | 2.88 | 0.733 | 0.106", "1.00 | 3.84 | 1.182 | 0.000", "1.29 | 4.97 | (1.542) | 0.186", "1.51 | 5.81 | – | 0.659", "1.70 | 6.55 | – | 1.473", "1.87 | 7.20 | – | 2.688"]}, "host_crystal": {"primitive_cell_Å": ["0.0000 5.0511 0.0000", "-0.0077 0.0000 5.0781", "5.2654 0.0000 -0.0080"], "supercell_matrix": [[-2, 1, -1], [1, -2, -1], [-1, -2, 1]], "nearest_image_Å": 12.5, "means_over_directions_in_r²SCAN": {"optical_permittivity": 4.88, "static_permittivity": 23.6, "mean_longitudinal_optical_phonon_meV": 83}, "masses_of_one_band_and_valley_in_HSE06": {"electron": {"density_of_states": 1.8, "harmonic_mean": 1.8}, "hole": {"density_of_states": 2.5, "harmonic_mean": 1.7}}}, "notes_on_the_results": {"notes_with_values_in_HSE06_unless_they_name_another_method": ["Al_Hf–Ga_Hf(-1) is never the lowest charge (a negative U), by at least 0.30 eV: 0 and -2 are equal at 1.73 eV from the valence band's edge.", "This Al_Hf–Ga_Hf(-2) lies 0.09 eV above the lowest that was found at that charge, and so is metastable. The level between the two charges' lowest states is at 1.43 eV from the valence band's edge."]}, "run_times": ["HSE06 relaxation and search for lower electronic states in our DFT code, 4 runs (144 atoms): 31 to 63 s each on one H100.", "HSE06 in our DFT code: both charges' relaxations, the points of both curves, and the searches for lower electronic states (144 atoms): 217 s on one H100.", "HSE06 relaxation of the perfect supercell, and band edges in the primitive cell, in our DFT code (144 atoms): 24 s on one H200.", "HSE06 electron–phonon couplings with the band edges in our DFT code (144 atoms): 148 s on one H100.", "DD-r²SCAN in our DFT code: both charges' relaxations, the points of both curves, and the searches for lower electronic states (144 atoms): 335 s on one H100.", "DD-r²SCAN relaxation of the perfect supercell, and band edges in the primitive cell, in our DFT code (144 atoms): 24 s on one H200.", "HISS in our DFT code: both charges' relaxations, the points of both curves, and the searches for lower electronic states (144 atoms): 286 s on one H100.", "HISS relaxation of the perfect supercell, and band edges in the primitive cell, in our DFT code (144 atoms): 34 s on one H200.", "r²SCAN in our DFT code: both charges' relaxations, the points of both curves, and the searches for lower electronic states (144 atoms): 986 s on 32 vCPUs (AMD EPYC 9755).", "r²SCAN relaxation of the perfect supercell, and band edges in the primitive cell, in our DFT code (144 atoms): 17 s on 32 vCPUs (AMD EPYC)."]}